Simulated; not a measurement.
{"formula": "BaZn2As2", "space_group": "Pnma", "property": "an insulator's optical gap, which is its quasiparticle gap less the exciton's binding", "method": {"name": "G₀W₀ with the Wannier–Mott model, starting from the crystal as relaxed in r²SCAN", "program": "dft", "as_run": ["Optical gap by G₀W₀, with the Wannier–Mott model in place of the Bethe–Salpeter equation, in the DFT code, from r²SCAN's states on its structure from r²SCAN. Spin–orbit coupling, phonons and the ions' screening are left out."], "by_quantity": ["optical gap: G₀W₀ and the Wannier–Mott model, for the lowest exciton, which may be dark or indirect; with the binding by the Wannier–Mott model"], "in_general": "The lowest singlet exciton's binding energy is taken off G₀W₀'s gap from r²SCAN, which copper can make 1 eV too low. Spin–orbit coupling, phonons and the ions' screening are left out. The result missed 45 measured optical gaps above 3 eV by 0.4 eV on average, against HSE06's 0.8. It was 0.3 eV too high in d⁰ and f⁰ oxides under 5 eV, probably partly because our basis is incomplete, and averaged 0.3 too low above 5 eV. The DFT code calculates the quasiparticle levels and solves the equation. Our own scripts extrapolate both in k-points and basis, subtract the binding from the gap, and use the Wannier–Mott formula for an exciton that is too wide.", "caveats": ["No parameter was fitted to measurement, but r²SCAN is G₀W₀'s usual start here because it came nearest to measured gaps in tests, which may have included this crystal."]}, "notes": ["Optical gap by G₀W₀, with the Wannier–Mott model in place of the Bethe–Salpeter equation, in the DFT code, from r²SCAN's states on its structure from r²SCAN. Spin–orbit coupling, phonons and the ions' screening are left out."], "values": {"optical_gap_by_G₀W₀_and_the_Wannier–Mott_model_in_eV": "0.93 (with the binding by the Wannier–Mott model)", "energy_of_the_lowest_direct_exciton_by_G₀W₀_and_the_Wannier–Mott_model_in_eV": 0.93, "excess_of_the_least_direct_gap_over_the_band_gap_by_G₀W₀_before_the_exciton_in_eV": 0, "binding_energy_of_the_exciton_that_the_optical_gap_counts_in_eV": "0.01 (by the Wannier–Mott model)", "band_gap_by_G₀W₀_before_the_exciton_in_eV": 0.94, "is_found_to_have_a_dark_or_weak_lowest_exciton_with_no_bright_line_within_0.4_eV_(counted_as_no_if_its_brightness_isn't_calculated)": false}, "structure": {"cell": {"a": 10.032, "b": 4.246, "c": 10.874}, "sites": [["Ba", "4c", 0.247, 0.25, 0.3262], ["Zn", "4c", 0.048, 0.25, 0.6172], ["Zn", "4c", 0.099, 0.25, 0.0505], ["As", "4c", 0.3504, 0.25, 0.0399], ["As", "4c", 0.4788, 0.25, 0.6595]], "relaxed_in": "r²SCAN", "starting_structure": "a measured one from the Crystallography Open Database"}, "notes_on_the_results": {"notes": ["Band gap by G₀W₀: 0.94 eV, direct, at Γ.", "The bands' curvature at r²SCAN's least direct gap suggests an exciton with a radius of 52 Å, too wide for the equation's k-meshes, so the equation wasn't tried. The Wannier–Mott model stands in, with r²SCAN's masses and an electronic permittivity of 12.50 by perturbation theory. It gives a binding energy of 0.01 eV. The exciton's brightness isn't calculated.", "Optical gap: 0.93 eV, with a numerical error of about 0.08 eV."], "on_the_method": {"caveats": ["The bands' curvature at r²SCAN's least direct gap suggests an exciton with a radius of 52 Å, too wide for the equation's k-meshes, so the equation wasn't tried. The Wannier–Mott model stands in, with r²SCAN's masses and an electronic permittivity of 12.50 by perturbation theory. It gives a binding energy of 0.01 eV."], "uncertainty_of_the_calculation": {"optical gap": "0.08 eV"}}}, "run_times": {"this_calculation": ["G₀W₀@r²SCAN quasiparticle energies with their ground state, 3 runs (20 atoms): from 32 s (2 k-points, 1,180 bands, 100 eV screening cutoff) to 74 s (6 k-points, 1,180 bands, 100 eV screening cutoff) on 4 vCPUs (AMD EPYC), summing to 2.7 min.", "G₀W₀@r²SCAN quasiparticle energies with their ground state, 2 runs (20 atoms): 44 s (12 k-points, 1,180 bands, 100 eV screening cutoff) and 53 s (2 k-points, 2,389 bands, 165 eV screening cutoff) on 16 vCPUs (AMD EPYC).", "G₀W₀@r²SCAN quasiparticle energies with their ground state (20 atoms, 2 k-points, 4,570 bands, 260 eV screening cutoff): 1.9 min on 60 vCPUs (Intel Xeon).", "r²SCAN single point with band energies (20 atoms, 60 k-points, bands at 5 k-points): 27 s on 4 vCPUs (AMD EPYC).", "r²SCAN single point with band energies (20 atoms, 84 k-points, bands at 53 k-points): 16 s on 16 vCPUs (AMD EPYC).", "r²SCAN DFPT permittivity and Born charges with their ground state (20 atoms, 192 k-points, 3,120-point k-mesh for the field's response in a reduced basis): 20 min on 32 vCPUs (AMD EPYC).", "Together these used 13 vCPU-hours."]}}